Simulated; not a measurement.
{"formula": "La8Sb5As", "space_group": "I-4", "property": "Mössbauer parameters", "of": {"nucleus": "121Sb"}, "method": {"name": "r²SCAN+rVV10", "program": "dft", "known_error": "In our tests its isomer shifts missed 16 measured ones by 0.5 mm/s on average, and its quadrupole couplings missed 83 measured ones of various elements, three of them Sb's, by 10% in the median."}, "notes": ["The parameters are for atoms at rest. Velocities are for the γ ray of 37.13 keV. The coupling is eQVzz, for the ground level's tabulated quadrupole moment Q of −543 mb (Stone, IAEA, INDC(NDS)-0833, 2021). A site's number counts its element's sites in the structure's order.", "The isomer shift is against InSb, from the density at the nucleus by a straight line that is fitted to the measured shifts of 16 sites. In our tests that line put InSb itself at +0.47 mm/s, and not at zero. How well it ranks similar crystals hasn't been tested.", "Spin–orbit coupling is left out, which can move the gradients at and beside Sb. In our tests it moved some heavy elements' by next to nothing, and Bi's in Bi₂Se₃ by over half."], "values": {"sites": {"Sb1": {"isomer_shift_mm_per_s": 1.23, "quadrupole_coupling_mm_per_s": -3.2, "Vzz_1e21_V_per_m2": 7.3, "asymmetry": 0, "Vzz_axis": "along c"}, "Sb2": {"isomer_shift_mm_per_s": 1.29, "quadrupole_coupling_mm_per_s": -2.66, "Vzz_1e21_V_per_m2": 6.07, "asymmetry": 0.4, "Vzz_axis": "at right angles to c"}}, "mean_isomer_shift_mm_per_s": 1.28}, "structure": {"cell": {"a": 9.57, "c": 9.648}, "sites": [["La", "8g", 0.0702, 0.3224, 0.9484], ["La", "8g", 0.0713, 0.1925, 0.3005], ["Sb", "2a", 0, 0, 0], ["Sb", "8g", 0.1203, 0.2472, 0.626], ["As", "2c", 0, 0.5, 0.25]], "relaxed_in": "r²SCAN+rVV10", "starting_structure": "a calculated one from the Alexandria database"}, "ground_state": {"method": "r²SCAN+rVV10", "program": "dft", "energy_above_hull_meV_per_atom": 18, "magnetic_order": "none"}, "notes_on_the_results": {"notes": ["By Löwdin's projections, Sb1's valence shell holds 1.51 s and 3.77 p electrons, of which the p orbital along the axis of Vzz holds 1.26 electrons, and the two across it 1.26 each on average; Sb2's valence shell holds 1.51 s and 3.78 p electrons, of which the p orbital along the axis of Vzz holds 1.26 electrons, and the two across it 1.26 each on average. These counts move charge from anions to cations, so they compare only between sites with like neighbours, and to about 0.03 electron. In our tests an imbalance of under 0.2 electron followed the gradient poorly. In a few test crystals an s electron was worth about −19 mm/s of shift, and a p electron +1."]}, "run_times": {"this_property": ["r²SCAN+rVV10 single point with electric field gradients, 2 runs (14 atoms): 27 s (6×6×6 k-mesh) and 43 s (500 k-points) on 16 vCPUs (AMD EPYC).", "r²SCAN+rVV10 single point (14 atoms, 6×6×6 k-mesh): 36 s on 16 vCPUs (AMD EPYC).", "Together these used 28 vCPU-minutes."]}}